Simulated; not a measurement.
{"fragment": "CHCHCHCH(C)O", "formula": "C5H4O", "face": "Mo(111)", "about": "Part of a network of reactions for the thermal atomic layer deposition of Mo on itself. The slab was cut from the crystal at rev-vdW-DF2's lattice (a = 3.149 Å), and is 9.7 Å thick, with its lowest 50% of atoms held. In rev-vdW-DF2 its surface energy is 8% above that of the lowest face that was tried, (110). In rev-vdW-DF2's tests of this slab with Cl, CO and an adatom, a finer k-mesh than the energies' moved an energy of adsorption by up to 0.03 eV (1.5%), a wider cell (where the site was the same) by 0.010 eV (0.6%), and more held layers by 0.06 eV (3.7%), where the percentages are of those energies' mean size.", "method": "Plane-wave PAW DFT. rev-vdW-DF2 made the structures and vibrations, from starts that learned potentials proposed, and r²SCAN+rVV10, optB88-vdW and RPBE are single points on those structures. optB88-vdW is close kin to rev-vdW-DF2, so their agreement shows little, and RPBE has no dispersion, so it binds large fragments too weakly. A star marks what is adsorbed. Each fragment is alone in its cell on a clean face, where a film that grows is crowded and rough. Energies are electronic, with no zero-point energy unless they say so. The slab is Mo84, with its lowest 42 atoms held, in a cell of 1.20 nm² by 25 Å, with a dipole correction. Its k-mesh is 2×2 shifted for structures and 3×3 shifted for energies, which are extrapolated from a Gaussian smearing of 0.2 eV. Each energy had a search for lower electronic states. rev-vdW-DF2's also tested for a magnet, and the other methods have spin only where it found one. Free molecules and solids were relaxed in rev-vdW-DF2 too, in cells and meshes of their own, and each method has one cutoff for them and the slab. Atoms count as bonded within 1.22 times the sum of their covalent radii plus 0.1 Å, and hollows of different stacking aren't told apart. Wavenumbers are with the slab held still, so by the reduced mass the stretch of a bond to one of its atoms is too low, by up to about half where that atom is much the lighter.", "search": "The learned potential PET-MAD relaxed 112 starts, which were made by docking it at random sites. It then tried 96 changes to the lowest. Another learned potential relaxed 144 more starts. DFT relaxed 5 of the proposed structures.", "known_errors": ["Against 9 binding energies of H, O and small molecules on Ru, Rh and Ir, derived from measurements, the mean absolute error was 0.33 eV (29% of the mean size) in rev-vdW-DF2, 0.49 (43%) in r²SCAN+rVV10, 0.33 (29%) in optB88-vdW and 0.29 (25%) in RPBE. In rev-vdW-DF2, all of them were too strong. RPBE's error is mostly that of NH₃ and two alkanes, which it binds too weakly or not at all. In rev-vdW-DF2, 7 differences between them of over 0.2 eV (0.61 on average) were 25% off, and 100% had the right sign. So rev-vdW-DF2 missed our pass mark (0.2 eV and 25%, with differences under 50% off and 85% right in sign). Trends between faces are barely tested. No measured case had a halogen, a precursor or a large ligand, or was on Mo or a compound.", "A random 75 early fragments were searched again, about three times as hard and from another seed. In rev-vdW-DF2 that found a state over 0.1 eV lower (3% of a mean formation energy) in 6 of them, by at most 0.8 eV. The larger ones among them had had about 50 to 65 starts on PET-MAD, where later ones have 112."], "first_starts_that_became_something_else_on_PET-MAD": {"CHCHCHC(C)O* + H*": 11, "cyclo[CCH(O)CHCHCH]*": 5, "CHCHCHCHO* + C*": 3, "cyclo[C(O)CCHCHCH]* + H*": 3, "others": 16}, "formation_energy_eV": {"reaction": "5 CH4(g) + H2O(g) → CHCHCHCH(C)O* + 9 H2(g)", "rev-vdW-DF2": 3.48, "r²SCAN+rVV10": 3.96, "optB88-vdW": 3.52, "RPBE": 5.71, "range": "2.23 eV, 54% of their mean size (0.48 eV without RPBE)", "signs": "agree"}, "in_rev-vdW-DF2": {"bonded": "C to 4 Mo; C to 1 Mo (×2); O to 2 Mo; C to 2 Mo (×2)", "bonds_to_the_slab_Å": {"C1–Mo(s)": [2.15, 2.17, 2.21, 2.3], "C2–Mo(s)": [2.65], "O4–Mo(s)": [2.07, 2.18], "C5–Mo(s)": [2.22], "C7–Mo(s)": [2.65, 2.65], "C9–Mo(s)": [2.17, 2.23]}, "own_bonds_Å": {"C1–C2": 1.54, "C2–O4": 1.48, "C2–C5": 1.51, "C5–C7": 1.43, "C7–C9": 1.43}, "bader_charge_e": -2.4, "bader_charges_e": {"C1": -0.95, "C2": 0.43, "O4": -1.04, "C5": -0.22, "C7": -0.14, "C9": -0.53}, "work_function_eV": {"clean": 4.27, "with_it": 4.12}, "d_band_centre_of_the_bonded_atoms_when_clean_eV": -0.17, "largest_move_of_a_slab_atom_Å": 0.17, "wavenumbers_cm-1": "167 215 255 277 308 350 373 400 460 491 545 616 648 673 760 816 861 891 955 1023 1096 1191 1213 1225 1324 1389 2845 2861 2952 2979", "poses_and_their_eV_above_it_on_the_structures_mesh": [["C to 4 Mo; C to 1 Mo (×2); O to 2 Mo; C to 2 Mo (×2)", 0.0], ["C to 4 Mo; C to 1 Mo (×2); O to 2 Mo; C to 2 Mo (×2)", 0.02], ["C to 4 Mo; O to 2 Mo; C to 1 Mo (×2); C to 3 Mo; H to 1 Mo", 0.37], ["C to 4 Mo; C to 1 Mo; O to 2 Mo; C to 2 Mo (×2); C to 3 Mo", 0.39], ["C to 4 Mo; O to 2 Mo; C to 2 Mo (×3)", 0.45]], "structure_Å": "C1 0.00 0.00 0.48; C2 0.75 -0.70 1.63; H3 0.16 -0.62 2.57; O4 0.79 -2.14 1.30; C5 2.18 -0.27 1.88; H6 2.66 -0.90 2.64; C7 2.58 1.10 1.88; H8 3.50 1.31 2.44; C9 1.85 2.22 1.37; H10 2.15 3.19 1.82; Mo(s) 0.88 -0.20 -1.49; Mo(s) -1.79 0.32 -0.67; Mo(s) -0.86 -2.09 0.05; Mo(s) 0.07 2.18 0.14; Mo(s) 1.72 -2.66 -0.60; Mo(s) 3.42 -0.65 0.08; Mo(s) 2.59 1.76 -0.68"}, "run_times": ["a search for a fragment's poses with the learned potential PET-MAD (94 atoms): 378 s on 16 vCPUs (Intel Xeon).", "relaxations with a learned potential, and not DFT (94 atoms): 24 s on one shared H100.", "rev-vdW-DF2 relaxation of a slab, 6 runs (84 to 94 atoms): 71 to 423 s each on 16 vCPUs (Intel Xeon).", "rev-vdW-DF2 single point on a slab, with a search for lower electronic states, 3 runs (84 to 94 atoms): 55 to 929 s each on 16 vCPUs (AMD EPYC, Intel Xeon).", "r²SCAN+rVV10 single point on a slab, with a search for lower electronic states, 2 runs (84 to 94 atoms): 183 to 249 s each on 16 vCPUs (AMD EPYC).", "optB88-vdW single point on a slab, with a search for lower electronic states, 2 runs (84 to 94 atoms): 81 to 157 s each on 16 vCPUs (Intel Xeon).", "RPBE single point on a slab, with a search for lower electronic states, 2 runs (84 to 94 atoms): 135 to 168 s each on 16 vCPUs (Intel Xeon).", "rev-vdW-DF2 force constants of an adsorbate by finite differences in the DFT code, 2 runs (94 atoms): 773 to 1,328 s each on 16 vCPUs (AMD EPYC, Intel Xeon)."]}